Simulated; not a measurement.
{"formula": "HgZn3Se4", "space_group": "Pmn2_1", "property": "spin–orbit splittings at the band edges", "method": {"name": "r²SCAN with spin–orbit coupling", "program": "dft", "known_error": "In our tests on 11 semiconductors with no atom heavier than tellurium, r²SCAN's split-off energies were typically 5% under the measured ones (in Carrier and Wei, arXiv:cond-mat/0403409), while its gaps are usually too narrow, and its spin splittings have had only one test against measurement (Sakano et al., arXiv:1205.3005)."}, "notes": ["The bands, and so the gap, were made self-consistent with spin–orbit coupling, with no atom moved.", "The remaining notes are on the crystal's structure and ground state.", "Without spin–orbit coupling, a narrow gap in r²SCAN+rVV10 of a compound of Sb, Te, Hg or Tl can be too wide as well as too narrow."], "structure": {"cell": {"a": 8.127, "b": 7.031, "c": 6.69}, "sites": [["Hg", "2a", 0, 0.1651, 0], ["Zn", "2a", 0, 0.8261, 0.4948], ["Zn", "4b", 0.2495, 0.3357, 0.4927], ["Se", "2a", 0, 0.161, 0.3953], ["Se", "2a", 0, 0.8109, 0.86], ["Se", "4b", 0.2364, 0.6579, 0.3583]], "relaxed_in": "r²SCAN+rVV10", "starting_structure": "a calculated one from the Alexandria database"}, "values": {"r²SCAN_gap_without_the_coupling_eV": 1.16, "r²SCAN_gap_with_the_coupling_eV": 1.06, "valence_top_at": "Γ", "conduction_bottom_at": "Γ", "valence_split_off_energy_eV": 0.34, "valence_spin_splitting_meV": 0, "valence_spin_splitting_coefficient_α_eV_Å": 0.06, "conduction_spin_splitting_meV": 0, "conduction_spin_splitting_coefficient_α_eV_Å": 0.09}, "ground_state": {"method": "r²SCAN+rVV10", "program": "dft", "energy_above_hull_meV_per_atom": 15, "magnetic_order": "none"}, "notes_on_the_results": {"notes": ["Without the coupling, the valence edge at Γ has three levels within 138 meV. With it, the second pair of levels there lies 77 meV lower than the first, and the third 397 meV lower. That fits one threefold level which the crystal field has split, with a split-off energy of 343 meV, though the levels' orbitals weren't examined.", "Without the coupling, the conduction edge isn't a threefold level that lies clear of the other bands, so it gets no split-off energy.", "Spins at the valence edge: the band's two branches lie within 1 meV of each other. Near Γ they part by 2αk, with a linear coefficient α of 0.06 eV Å along [1 0 0], under 0.05 along [0 1 0], and next to nothing at right angles to both. The spins circle round the point at right angles to k, in Rashba's pattern. Their component along any one axis makes up at most 82% of their squared length, with each direction of k weighted by its splitting squared. Rashba's pattern makes up 88% of the spins' squared length, with the same weights.", "Spins at the conduction edge: the band's two branches lie within 1 meV of each other. Near Γ they part by 2αk, with a linear coefficient α of 0.09 eV Å along [1 0 0], 0.07 along [0 1 0], and next to nothing at right angles to both. The spins circle round the point at right angles to k, in Rashba's pattern. Their component along any one axis makes up at most 63% of their squared length, with each direction of k weighted by its splitting squared. Rashba's pattern makes up 98% of the spins' squared length, with the same weights."]}, "run_times": {"this_property": ["r²SCAN single point, 2 runs (16 atoms): 26 s (36 k-points) and 62 s (96 k-points) on 4 vCPUs (Intel Xeon).", "r²SCAN single point with band energies (16 atoms, 36 k-points, bands at 72 k-points): 19 s on 16 vCPUs (AMD EPYC).", "r²SCAN single point with band energies (16 atoms, 36 k-points, bands at 5 k-points): 12 s on 4 vCPUs (AMD EPYC 9R45).", "r²SCAN+SOC single point with band energies (16 atoms, 36 k-points, with a search for the band edges over many further k-points): 1.8 min on 16 vCPUs (AMD EPYC).", "Together these used 40 vCPU-minutes."]}}